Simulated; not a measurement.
{"formula": "Cu0.5Ag0.5AlSe2", "space_group": "I-42d", "property": "random alloy", "of": {"alloy": "Cu1-xAgxAlSe2", "x": 0.5}, "method": {"name": "r²SCAN on a special quasirandom cell of 96 atoms, at 0 K and without the entropy of mixing; the gap is HSE06's without spin–orbit coupling, self-consistent on one k-point, plus what a dense mesh adds in the end members, and with degenerate band edges averaged", "program": "The DFT code, and icet 4.0 for the arrangement", "known_error": "In our tests on 14 alloys of tetrahedral semiconductors, the gap (with spin–orbit coupling, where that was calculated) was on average 0.2 eV narrower than the measured one (mostly at low temperature); outside the nitrides the bowing was on average 0.1 eV off, and usually too small; and six alloys' interaction parameters lay on average 0.03 eV from those fitted to phase diagrams, usually above."}, "notes": ["The gap with spin–orbit coupling is HSE06's, less the 0.02 eV that the coupling takes from the end members' gaps in r²SCAN, in proportion.", "The distances are means over each shared site's 4 nearest atoms.", "The formation energy is relative to fcc Ag, fcc Cu, fcc Al and trigonal Se."], "values": {"band_gap_eV": 2.2, "band_gap_with_spin_orbit_eV": 2.18, "gap_type": "direct", "valence_top_at": "Γ", "conduction_bottom_at": "Γ", "bowing_at_this_x_eV": 0.36, "end_members_gaps_in_this_structure_eV": {"CuAlSe2": 2.28, "AgAlSe2": 2.31}, "mixing_energy_meV_per_atom": 9.0, "interaction_parameter_eV_per_shared_site": 0.144, "formation_energy_eV_per_atom": -0.738, "density_g_per_cm3": 4.87, "volume_Å3_per_atom": 23.06, "volume_above_vegards_law_percent": -0.2, "mean_nearest_neighbour_distances_Å": {"Cu–Se": 2.44, "Ag–Se": 2.63}}, "structure": {"cell": {"a": 5.774, "c": 11.065}, "sites": [[{"Cu": 0.5, "Ag": 0.5}, "4a", 0, 0, 0], ["Al", "4b", 0, 0, 0.5], ["Se", "8d", 0.2701, 0.25, 0.125]], "relaxed_in": "r²SCAN", "starting_structure": "one between the relaxed CuAlSe2 and AgAlSe2, both begun in the structure of CuAlSe2, which is a measured one from the Crystallography Open Database"}, "ground_state": {"method": "r²SCAN", "program": "dft", "energy_above_hull_meV_per_atom": 9}, "notes_on_the_results": {"notes": ["The structure is the supercell's average, in CuAlSe2's symmetry, and the atoms lie up to 0.25 Å from its sites. A learned potential took the relaxation's first steps, and DFT finished it."]}, "run_times": {"this_property": ["r²SCAN single point, 2 runs (8 atoms): 6 s (245 k-points) and 9 s (75 k-points, spin-polarised) on 4 vCPUs.", "r²SCAN relaxation (8 atoms, 75 k-points, 4 steps): 11 s on 4 vCPUs (Intel Xeon Platinum 8488C).", "r²SCAN single point with band energies, 2 runs (8 atoms, 75 k-points): 7 s (bands at 38 k-points) and 8 s (bands at 11 k-points) on 4 vCPUs.", "The learned potential PET-MAD, first guess at the structure, which DFT may not use (8 atoms): 11 s on 4 vCPUs (AMD EPYC).", "r²SCAN single point, 5 runs (8 atoms): from 13 s (75 k-points, spin-polarised) to 15 s (96 k-points) on 4 vCPUs (AMD EPYC), summing to 69 s.", "r²SCAN relaxation, 2 runs (8 atoms): 11 s (32 k-points, 5 steps) and 13 s (75 k-points, 4 steps) on 4 vCPUs (AMD EPYC).", "r²SCAN relaxation (96 atoms, 2×2×2 k-mesh, 4 steps): 2.0 min on 16 vCPUs (AMD EPYC).", "r²SCAN single point with band energies, 4 runs (8 atoms): from 9 s (75 k-points, bands at 3 k-points) to 16 s (75 k-points, bands at 49 k-points) on 4 vCPUs (AMD EPYC), summing to 43 s.", "r²SCAN single point with band energies (96 atoms, 1 k-point, bands at 1 k-point): 25 s on 16 vCPUs (AMD EPYC).", "The learned potential PET-MAD, relaxations of the shaken end members, with the choice of their supercell (96 atoms): 63 s on 4 vCPUs (AMD EPYC).", "HSE06 single point with band energies, 4 runs (8 atoms, bands at 4 k-points): from 19 s (12 k-points) to 30 s (5×5×5 k-mesh) on 16 vCPUs (AMD EPYC), summing to 95 s.", "icet and the learned potential PET-MAD, search for a special quasirandom structure, and its relaxation to start DFT from (96 atoms): 74 s on 4 vCPUs (AMD EPYC).", "r²SCAN+SOC single point with band energies, 2 runs (8 atoms, 12 k-points, bands at 4 k-points): 22 to 23 s each on 4 vCPUs (AMD EPYC).", "HSE06 single point with unfolded bands (96 atoms, 1 k-point, bands at 1 k-point): 17 min on 32 vCPUs (AMD EPYC).", "Together these used 11 vCPU-hours.", "Its runs, timed or not, include those on its pure end members."]}}